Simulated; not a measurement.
{"formula": "Ba4CaCu2V4F28", "space_group": "C2", "property": "orbital make-up of the electronic states", "method": {"name": "r²SCAN+U (U = 1 eV on V), with Löwdin's projections of the states", "program": "our DFT code", "known_error": "In our tests on eleven compounds of Cr to Ni, VASP's U, which acts on other orbitals than our DFT code's, gave the d states 1 to 9 points more of the valence edge, in one made the lowest empty state another band's, and moved the d states' centre up by up to 0.4 eV and the anion's p down by up to 0.6 in the five where those were compared, while another choice of orbitals often changes a share by 10 to 60% of itself."}, "notes": ["Our DFT code projects the states on free atoms' orbitals, made orthogonal by Löwdin's method, and our own script averages over energy, so counts and shares are approximate.", "A shell's centre is the mean energy of the middle 80% of its filled states, over all its element's atoms, and its marks are the means around their 10% and 90% points. Its count includes its share of the bonds, so a formally empty shell has one too.", "What a shell has below the lowest energy that is counted, as in the 2s bands of N, O and F, is left out, so its count can be short.", "Energies are from the valence-band top, and states are counted down to −12 eV, or −17 for Ba 5p. A shell may have gaps between its marks, so its centre is a mean and needn't be a level. Weight in a distant band can pull a mark far out, and the centre too.", "The U lowers the filled states of the shell that it acts on and raises the empty ones, so these figures depend on its size.", "The shares of the highest filled and the lowest empty state are means over any states that are degenerate with them. Those within 0.3 eV can differ, since a flatter band nearby can outweigh that state.", "The rest of the states lies in shells that aren't named, such as most elements' outer s, or in no orbital, as between the atoms. Most metals' empty p shells aren't projected on, so their neighbours' counts and shares take in part of that weight.", "The empty d shells of Ba and Ca are projected on for the shares, and not for the counts.", "The d shells of Ba and Ca are wide enough to take in part of the neighbours' states, so their weight in the filled states can be too high.", "These states are calculated without spin–orbit coupling, which would split Ba 5p.", "The remaining notes are on the crystal's structure and ground state.", "r²SCAN+U can choose the wrong magnetic order, or give one to a crystal that really has none."], "caution": "The crystal's structure or ground state is in some doubt; see the notes after the results.", "values": {"filled_shells": {"Ba 5p": {"electrons_per_atom": 6.0, "centre_eV": -11.56, "lower_mark_eV": -11.7, "upper_mark_eV": -10.5}, "Cu 3d": {"electrons_per_atom": 9.1, "centre_eV": -2.35, "lower_mark_eV": -5.3, "upper_mark_eV": -1.2}, "V 3d": {"electrons_per_atom": 2.8, "centre_eV": -3.69, "lower_mark_eV": -6.7, "upper_mark_eV": 0.0}, "F 2p": {"electrons_per_atom": 5.7, "centre_eV": -4.78, "lower_mark_eV": -6.3, "upper_mark_eV": -3.4}}, "shares_within_0.3_eV_of_the_valence_band_top_percent": {"V 3d": 80, "F 2p": 17, "Cu 3d": 2, "the rest": 1}, "shares_within_0.3_eV_of_the_conduction_band_bottom_percent": {"V 3d": 78, "F 2p": 19, "Cu 3d": 1, "Ba 5d": 1, "the rest": 2}, "shares_of_the_highest_filled_state_percent": {"V 3d": 80, "F 2p": 18, "Cu 3d": 1, "the rest": 1}, "shares_of_the_lowest_empty_state_percent": {"V 3d": 80, "F 2p": 17, "Ba 5d": 1, "the rest": 2}, "other_spins_edge_below_the_valence_band_top_eV": 1.48, "other_spins_edge_above_the_conduction_band_bottom_eV": 0.74, "top_and_bottom_have_opposite_spins": false}, "structure": {"cell": {"a": 13.881, "b": 5.339, "c": 14.839, "beta": 92.15}, "sites": [["Ba", "4c", 0.1841, 0, 0.371], ["Ba", "4c", 0.1871, 0.1314, 0.8724], ["Ca", "2a", 0, 0.6378, 0], ["Cu", "4c", 0.0072, 0.5559, 0.2527], ["V", "4c", 0.1219, 0.0295, 0.6288], ["V", "4c", 0.1227, 0.0803, 0.1235], ["F", "4c", 0.0037, 0.1158, 0.5948], ["F", "4c", 0.0068, -0.0137, 0.9058], ["F", "4c", 0.0488, 0.4958, 0.8632], ["F", "4c", 0.068, 0.6229, 0.3618], ["F", "4c", 0.0866, 0.2594, 0.2347], ["F", "4c", 0.0753, 0.8569, 0.7315], ["F", "4c", 0.1214, 0.3544, 0.0398], ["F", "4c", 0.1408, 0.7481, 0.5641], ["F", "4c", 0.1413, 0.7927, 0.2003], ["F", "4c", 0.1324, 0.3237, 0.7025], ["F", "4c", 0.16, 0.8561, 0.0233], ["F", "4c", 0.1799, 0.2082, 0.537], ["F", "4c", 0.2432, 0.9709, 0.6811], ["F", "4c", 0.2453, 0.6491, 0.8483]], "relaxed_in": "r²SCAN+U (U = 1 eV on V)", "starting_structure": "a calculated one from the Materials Project"}, "ground_state": {"method": "r²SCAN+U", "program": "our DFT code", "energy_above_hull_meV_per_atom": 23, "magnetic_order": "ferrimagnetic", "kind_of_order_is_decided_in_this_method": false}, "notes_on_the_results": {"notes": ["The highest energy at which Ba 5p holds most of the states is −11.39 eV, and the next band begins 4.25 eV above that.", "The remaining notes are on the crystal's structure and ground state.", "The crystal's relaxation moved far from the starting structure.", "The magnetic order is undecided, since the lowest states are too close to rank with confidence.", "The electrons with a U may settle in several states, and this is the lowest that a search found in this cell.", "The crystal has moments on Cu, which has no U, and in our tests on such compounds the gap in r²SCAN+U was typically a third of HSE06's."]}, "run_times": {"this_property": ["Our DFT code, r²SCAN+U single point with density of states, 2 runs (39 atoms, 108 k-points, 484-point k-mesh for the density of states, spin-polarised): 17 to 18 min each on 16 vCPUs (AMD EPYC).", "Of these, the runs added for the analysis of the shells (methods run: r²SCAN+U) used 4.9 vCPU-hours.", "Of these, the runs added for the analysis of the band edges (methods run: r²SCAN+U) used 4.6 vCPU-hours.", "A calculation may also rest on runs that weren't added for it."]}}